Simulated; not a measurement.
{"formula": "Rb2Pb2Si2O7", "space_group": "P-3m1", "property": "spin–orbit splittings at the band edges", "method": {"name": "r²SCAN with spin–orbit coupling", "program": "dft", "known_error": "In our tests on 11 semiconductors with no atom heavier than tellurium, r²SCAN's split-off energies were typically 5% under the measured ones (in Carrier and Wei, arXiv:cond-mat/0403409), while its gaps are usually too narrow, and its spin splittings have had only one test against measurement (Sakano et al., arXiv:1205.3005)."}, "notes": ["The bands, and so the gap, were made self-consistent with spin–orbit coupling, with no atom moved.", "The crystal has an inversion, which with time reversal keeps every level twofold, so no band's spins are split.", "Coordinates of k are in the reciprocal axes of the conventional cell.", "The remaining notes are on the crystal's structure and ground state.", "The gap in r²SCAN is typically 20 to 30% too narrow, by our tests."], "values": {"r²SCAN_gap_without_the_coupling_eV": 3.74, "r²SCAN_gap_with_the_coupling_eV": 3.67, "valence_top_at": "near k = (0.21, 0.19, 0.04)", "conduction_bottom_at": "K", "valence_spin_splitting_meV": 0, "valence_spin_splitting_coefficient_α_eV_Å": 0, "conduction_spin_splitting_meV": 0, "conduction_spin_splitting_coefficient_α_eV_Å": 0}, "structure": {"cell": {"a": 5.717, "c": 7.907}, "sites": [["Rb", "2d", "1/3", "2/3", 0.4127], ["Pb", "2d", "1/3", "2/3", 0.8923], ["Si", "2c", 0, 0, 0.2097], ["O", "1a", 0, 0, 0], ["O", "6i", 0.1559, 0.8441, 0.7256]], "relaxed_in": "r²SCAN", "starting_structure": "a calculated one, made by putting other elements into a structure from the Materials Project or the Crystallography Open Database and relaxing it with the learned potential PET-OMat"}, "ground_state": {"method": "r²SCAN", "program": "dft", "energy_above_hull_meV_per_atom": 0, "magnetic_order": "none"}, "notes_on_the_results": {"notes": ["Without the coupling, neither edge is a threefold level that lies clear of the other bands, so no split-off energy is given."]}, "run_times": {"this_property": ["r²SCAN+SOC single point with band energies (13 atoms, 48 k-points, with a search for the band edges over many further k-points): 9 s on 16 vCPUs (AMD EPYC)."]}}